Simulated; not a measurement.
{"formula": "Cr2PdPt9", "space_group": "P4/mmm", "property": "Bader charges", "method": {"name": "r²SCAN, with Bader's analysis of the density", "program": "our DFT code", "known_error": "In our tests on over 100 crystals, our DFT code's and VASP's mean charges of an element differed by 0.01 e in the median, and by about 0.3 e at most, in perchlorates, where our DFT code's match a calculation with all the electrons."}, "notes": ["Sites are numbered by element in the order of the structure's list, and are given only where an element's atoms differ by 0.05 e or more.", "A Bader charge is not an oxidation state: in a salt it's usually smaller, and in an alloy it also counts how the atoms share the space.", "Our own script averages the atoms' charges, and gives any maximum of the density on a bond between two like atoms of a non-metal or metalloid to those atoms.", "Electrons between the atoms, as in an electride, count as an atom's unless the density has a maximum there.", "The values leave out spin–orbit coupling.", "The remaining notes are on the crystal's structure and ground state.", "r²SCAN puts the magnetic metals Cr, Fe and Co too low in energy beside many of their compounds, so one that has been made can seem unstable, most of all where that element is among its competing phases.", "r²SCAN can give a metal moments that are too large, or that the real one lacks, and can choose the wrong order."], "structure": {"cell": {"a": 3.908, "c": 11.747}, "sites": [["Cr", "2g", 0, 0, 0.3321], ["Pd", "1a", 0, 0, 0], ["Pt", "1c", 0.5, 0.5, 0], ["Pt", "2e", 0, 0.5, 0.5], ["Pt", "2h", 0.5, 0.5, 0.3354], ["Pt", "4i", 0, 0.5, 0.1713]], "relaxed_in": "r²SCAN", "starting_structure": "a calculated one from the Alexandria database"}, "values": {"mean_charges_e": {"Cr": 1.21, "Pd": 0.16, "Pt": -0.29}, "charges_of_unlike_sites_e": {"Pt1": -0.11, "Pt2": -0.38, "Pt3": -0.35, "Pt4": -0.25}, "mean_basin_volumes_Å3": {"Cr": 9.4, "Pd": 13.7, "Pt": 16.3}}, "ground_state": {"method": "r²SCAN", "program": "our DFT code", "energy_above_hull_meV_per_atom": 3, "magnetic_order": "antiferromagnetic"}, "run_times": {"this_property": ["Our DFT code, r²SCAN single point with Bader charges (24 atoms, 243 k-points, spin-polarised): 62 s on 16 vCPUs (AMD EPYC)."]}}